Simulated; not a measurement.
{"formula": "FeNi5Al2", "space_group": "Pbam", "property": "magnetic ground state among collinear orders", "method": {"name": "r²SCAN", "program": "dft", "known_error": "On metals of V to Ni other than oxides and halides in our tests, it told rightly whether a magnet has a net moment or is an antiferromagnet in 82 of 96, made strong magnets' net moments 14% too large on average, and gave moments to 13 of 22 that have no magnetic order. Its competing phases and elements may have used any of our builds. Put on one zero, their energies agreed within 0.13 meV per atom in nine of ten, but about one magnetic run in fifty ended in another state."}, "notes": ["The moments are spins alone, and a site's is that within a sphere whose radius is about 0.4 of its atom's shortest bond.", "A label such as Ni1 counts that element's sites, in the structure's order.", "Moments that are too large can reverse the polarisation's sign, as they do in iron.", "r²SCAN puts the magnetic metals Cr, Fe and Co too low in energy beside many of their compounds, so one that has been made can seem unstable, most of all where that element is among its competing phases.", "In our tests r²SCAN made most magnetic metals' net moments too large, a few by over half. A weak moment can be several times too large, and even a large one may not be real."], "caution": "Some of these results are doubtful; see the notes after them.", "structure": {"cell": {"a": 4.976, "b": 9.944, "c": 3.628}, "sites": [["Fe", "2a", 0, 0, 0], ["Ni", "2c", 0, 0.5, 0], ["Ni", "4g", 0.036, 0.2471, 0], ["Ni", "4h", 0.22, 0.8831, 0.5], ["Al", "4h", 0.2107, 0.6355, 0.5]], "relaxed_in": "r²SCAN", "starting_structure": "a calculated one from the Alexandria database"}, "values": {"magnetic_order": "ferromagnetic", "kind_of_order_is_decided_in_this_method": true, "net_moment_μB_per_formula_unit": 4.09, "magnetisation_T": 0.53, "site_moments_μB": {"Fe": 2.91, "Ni1": 0.37, "Ni2": 0.22, "Ni3": 0.39, "Al": -0.04}, "spin_polarisation_at_fermi_level_percent": -56, "list_of_orders": [{"order": "parallel spins", "energy_meV_per_magnetic_atom": 0}, {"order": "spins opposed in none of the Fe–Fe pairs at 3.63 Å, none at 4.98 Å and half at 5.56 Å", "energy_meV_per_magnetic_atom": 23}, {"order": "spins opposed in none of the Fe–Fe pairs at 3.63 Å, none at 4.98 Å and all at 5.56 Å", "energy_meV_per_magnetic_atom": 68}, {"order": "spins opposed in half of the Fe–Fe pairs at 3.63 Å, none at 4.98 Å and none at 5.56 Å", "energy_meV_per_magnetic_atom": 85}, {"order": "spins opposed in all of the Fe–Fe pairs at 3.63 Å, all at 4.98 Å and half at 5.56 Å", "energy_meV_per_magnetic_atom": 169}]}, "ground_state": {"method": "r²SCAN", "program": "dft", "energy_above_hull_meV_per_atom": 17}, "notes_on_the_results": {"notes": ["By their coarse meshes of k-points, the list's energies can be several meV off.", "The polarisation is averaged over about 0.1 eV, and is negative since it favours the minority spin.", "This is the lowest state found from 12 collinear starts. The list's distances and energies, per Fe, are from rougher runs with fewer k-points, on the structure relaxed from parallel spins. With the two compared states relaxed and with the full k-points, the best other state lies 20 meV per Fe higher. The best other state turns over less often than the simplest orders do, as with two layers up and two down, or unevenly, as with one spin in four. Against parallel spins, the lowest of the simplest lies at +64 meV per Fe with the full k-points. The list leaves out further states, from +91 up."]}}